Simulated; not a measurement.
{"formula": "Sr4GaBi", "space_group": "C2/c", "property": "magnetic moments under pressure", "method": {"name": "r²SCAN, from cells of slightly less and more volume with the shape and atoms relaxed, at 0 K", "program": "dft", "known_error": "In our tests of r²SCAN on three strongly magnetic metals, the net moment's fall with pressure was within 12% of the measured one in two of them, but three times too small in YFe₂, and in 29 crystals whose d ln m/d ln V was 1 or more, another meta-GGA found no magnetic order in half, and typically differed by a factor of two in the rest."}, "notes": ["The values leave out spin–orbit coupling."], "caution": "Some of these results are doubtful; see the notes after them.", "structure": {"cell": {"a": 10.421, "b": 14.965, "c": 7.292, "beta": 121.7}, "sites": [["Sr", "8f", 0.1181, 0.1742, 0.09], ["Sr", "8f", 0.2081, 0.4401, 0.2813], ["Ga", "4e", 0, 0.0007, 0.25], ["Bi", "4e", 0, 0.6351, 0.25]], "relaxed_in": "r²SCAN", "starting_structure": "a calculated one from the Alexandria database"}, "values": {"log_moment_slope_with_log_volume": 0.34, "hydrostatic_bulk_modulus_GPa": 20.5}, "ground_state": {"method": "r²SCAN", "program": "dft", "energy_above_hull_meV_per_atom": 51, "magnetic_order": "ferromagnetic", "kind_of_order_is_decided_in_this_method": false}, "notes_on_the_results": {"notes": ["With 2% less and more volume (steps of 0.02 in ln V), and the shape and atoms relaxed, in the same magnetic order, the pressure changes by +0.42 and −0.40 GPa, which is a bulk modulus of 20.5 GPa. Each 1% of volume changes a by 0.41%, b by 0.32% and c by 0.48%, and the angles too.", "The integral of the spin density's size, which is 0.19 μB per atom, changes by −0.73% when squeezed and by +0.61% when stretched, so d ln m/d ln V is 0.34. The net moment changes by −0.001 and 0.000 μB per formula unit.", "Its elastic constants didn't settle whether the structure is mechanically stable, and these results are for it with its symmetry kept.", "The remaining notes are on the crystal's structure and ground state.", "The magnetic order is undecided, since a rougher run with opposed spins, which are slight within the atomic spheres, ended near or below parallel spins and wasn't followed up. DFT often gives a metal weak moments that the real one lacks, so this one's may not be real."]}, "run_times": {"this_property": ["r²SCAN relaxation in a fixed cell, 7 runs (12 atoms, 192 k-points, spin-polarised): from 29 s (2 steps) to 3.1 min (3 steps) on 16 vCPUs, summing to 14 min."]}}